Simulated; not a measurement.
{"formula": "CsCl", "space_group": "Pm-3m", "property": "the elastic constants, and the bulk, shear and Young's moduli", "method": {"name": "small strains, starting from the crystal as relaxed in revPBE", "program": "our DFT code", "run_in": "revPBE", "as_run": ["Our DFT code strained the relaxed crystal, in revPBE."], "in_general": "The cell is strained slightly along each independent direction, its atoms are relaxed, and the elastic constants are read from the stresses, in the ground state's own method and magnetic order. The moduli are Hill's means for a dense polycrystal at 0 K. They say how a perfect crystal gives at first, and nothing of when it yields or breaks. Our DFT code, VASP or ABINIT gives the forces and stresses, and our own scripts fit the constants to them. Outside our DFT code they also relax the atoms, and they correct VASP's stress for its cutoff."}, "notes": ["Our DFT code strained the relaxed crystal, in revPBE."], "caution": "Some of these results are doubtful; see the notes after them.", "values": {"bulk_modulus_in_GPa": 10, "shear_modulus_in_GPa": 4, "Young's_modulus_in_GPa": 12}, "structure": {"cell": {"a": 4.346}, "sites": [["Cs", "1a", 0, 0, 0], ["Cl", "1b", 0.5, 0.5, 0.5]], "relaxed_in": "revPBE", "starting_structure": "a measured one from the Crystallography Open Database"}, "notes_on_the_results": {"notes": ["Elastic constants in GPa (atoms relaxed under strains of about 1%): C₁₁ = 27.1, C₁₂ = 1.8, C₄₄ = 1.7.", "A polycrystal, by Hill's mean: bulk modulus 10.3 GPa, shear modulus 4.4 GPa, Young's modulus 11.5 GPa, Poisson's ratio 0.31. The crystal is so anisotropic that the mean is only a rough guide, since Reuss's and Voigt's bounds put the shear modulus between 2.7 and 6.1 GPa."]}, "run_times": {"this_calculation": ["Our DFT code, revPBE relaxation in a fixed cell for the elastic constants, 2 runs (2 atoms, 256 k-points, 1 step): 1 to 2 s each on 4 vCPUs (Intel Xeon)."]}}